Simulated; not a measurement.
{"step": "Rh(C2H4)2(Cp)* → Rh(C2H4)(Cp)* + C2H4*", "covered_by": "H*, 20 in the cell, or 11.2 a nm²", "abbreviations": {"Cp": "cyclopentadienyl, C5H5"}, "face": "Rh(211)", "about": "Part of a network of reactions for the thermal atomic layer deposition of Rh on itself. The slab was cut from the crystal at rev-vdW-DF2's lattice (a = 3.811 Å), and is 8.4 Å thick, with its lowest 50% of atoms held. It has (111) terraces three atoms wide, between (100) steps. In rev-vdW-DF2's tests of this slab with Cl, CO and an adatom, a finer k-mesh than the energies' moved an energy of adsorption by up to 0.02 eV (1.3%), a wider cell (where the site was the same) by 0.006 eV (0.4%), and more held layers by 0.03 eV (1.7%), where the percentages are of those energies' mean size. The clean slab has no moment in rev-vdW-DF2, but r²SCAN+rVV10 has a magnetic state that is 2 meV an atom lower, which isn't used.", "method": "Plane-wave PAW DFT in our DFT code. rev-vdW-DF2 made the structures and vibrations, from starts that learned potentials proposed, and r²SCAN+rVV10, optB88-vdW and RPBE are single points on those structures. optB88-vdW is close kin to rev-vdW-DF2, so their agreement shows little. RPBE has no dispersion, so it binds large fragments too weakly, to the slab and to each other. A star marks what is adsorbed. Energies are electronic, with no zero-point energy unless they say so. PET-MAD ran with D3 dispersion. The slab is Rh120, with its lowest 60 atoms held, in a cell of 1.78 nm² by 25 Å, with a dipole correction. Its k-mesh is 2×2 shifted for structures and 2×2 shifted for energies, which are extrapolated from a Gaussian smearing of 0.2 eV. Each energy had a search for lower electronic states. rev-vdW-DF2's also tested for a magnet, and the other methods have spin only where it found one. In a bond or a structure the slab's atoms are marked (s) and the layer's (l), and z is from the slab's highest atom under the layer alone. Atoms count as bonded within 1.22 times the sum of their covalent radii plus 0.1 Å, and hollows of different stacking aren't told apart. Wavenumbers are with the slab held still, so by the reduced mass the stretch of a bond to one of its atoms is too low, by up to about half where that atom is much the lighter. The layer is held still too, so the stretch of a heavy atom's bond to one of its light atoms can be several times too low. The layer's copies are spectators, and whatever the equation names is added to them. Every structure has that same count, which stay whole on the slab but are arranged anew, and its energy is taken against the layer alone, as its own search arranged it, which needn't be the lowest way. What is added can squeeze the spectators into the rest of a small cell, which can cost more than on a wide face at this coverage. Only a metal atom that is added, bare or in a complex, may bond to spectators, and not if one of its ligands is their like. Any other bond to one counts as another species, and so as another step. Whether such a layer would form, or last at a process's temperature, isn't tested here. Each reactant and product is at its lowest found, in a cell of its own with the whole layer. But Rh(C2H4)2(Cp)* was sought by landing the free molecule, so a lower form may lie behind a barrier. A path may pass through such a form, and the values still count from the given one.", "the_layer_alone_in_rev-vdW-DF2": {"copies_by_their_bonds": {"H to 2 Rh": 10, "H to 3 Rh": 10}}, "search": "The learned potential PET-MAD began 32 scans, tried tops in 80 further arrangements of the spectators, and refined the lowest. DFT tried 3 of its lowest paths, and a lower one may exist. Moves between sites, of the spectators too, are taken to be faster than the step.", "known_errors": ["Against 15 barriers of small molecules on Ru, Rh, Ir and NiAl, derived from measurements (three are those of functionals that match molecular beams, one of them RPBE), the mean absolute error was 0.41 eV (46% of the mean size) in rev-vdW-DF2, 0.50 (55%) in r²SCAN+rVV10, 0.35 (39%) in optB88-vdW and 0.16 (18%) in RPBE. On average rev-vdW-DF2 put the 7 from the gas 0.56 eV (77%) too low, the 5 splittings on the surface 0.29 eV (31%) too low and the 3 recombinations 0.28 eV (22%) too high. In rev-vdW-DF2, 29 differences between them of over 0.2 eV (0.87 on average) were 58% off, and 86% had the right sign. So rev-vdW-DF2 missed our pass mark (0.2 eV and 25%, with differences under 50% off and 85% right in sign). RPBE met it. Trends between faces are barely tested. No measured case had a halogen, a precursor or a large ligand, or was on Mo or a silicide.", "In all 26 whole reactions that were checked against tabulated enthalpies (of metal halides, carbonyls and RuO₄), all four methods put the way from the gaseous precursor to the film too far uphill, by a mean 1.6 to 1.9 eV a molecule (47% to 57% of the mean size). Their spread doesn't show this error, and how it's shared among the steps is unknown.", "That check is of clean faces. Among spectators only two values were checked, water's binding among O on Ru and CO's barrier to burning among O on Rh (with 0.44 of a layer, against the measured 0.5), and the mean absolute error was 0.18 eV (20% of the mean size) in rev-vdW-DF2, 0.33 (37%) in r²SCAN+rVV10, 0.18 (21%) in optB88-vdW and 0.27 (30%) in RPBE. These are too few for a pass.", "A lower arrangement may exist. A fragment that is no step's reactant has seldom had such a start.", "Of 161 random states and tops on covered faces, a search twice as long from another seed found one lower by over 0.1 eV for 29 (18%), by 1.12 eV at most, and only a higher one for 25. It found one for 1 of the 2 that had none.", "In 14 random cases with no spin in the narrower cells, VASP's r²SCAN+rVV10 gave the saddles' heights over their two ends within 0.008 eV of this program's on average (1.0% of their mean size), and 0.04 eV at worst."], "outcome": "The top is a saddle that was converged on DFT's forces, with a negative curvature along its mode. DFT relaxations from its two sides gave the structures before and after it. Those could stop at 0.05 eV/Å, so either may be a shelf and no true minimum.", "top_above_the_reactants_eV": {"covered": {"rev-vdW-DF2": 0.01, "r²SCAN+rVV10": 0.01, "optB88-vdW": 0.0, "RPBE": 0.0, "range": "0.01 eV, of values near zero (0.01 eV without RPBE)"}}, "top_above_the_free_molecule_eV": {"covered": {"rev-vdW-DF2": -2.26, "r²SCAN+rVV10": -2.89, "optB88-vdW": -2.03, "RPBE": 0.73, "range": "3.62 eV, 183% of their mean size (0.86 eV without RPBE)", "signs": "differ, but only by RPBE's"}}, "entrance": "PET-MAD pressed the molecule through the layer onto the slab and lifted it off in several ways, and DFT relaxed only the highest point of the lowest one or two, with the height of its centre held and springs that keep its bonds from stretching far, which can raise it. A point whose layer then moved by over 0.8 Å is passed over, so the easiest way in may be lower. It lay 3.5 Å from the slab, and at -0.44 eV against the free molecule in rev-vdW-DF2. So no clear barrier over the gas was seen, but the potential may hide one further in.", "rates": {"about": "By transition-state theory, at kT/h over the highest in free energy of the top and the two sides, with no tunnelling, diffusion or count of equivalent paths. Where two fragments meet, a constant is per site, and is to be multiplied by both coverages. The adsorbate's atoms vibrate harmonically on a rigid slab, with imaginary modes and those under 50 cm⁻¹ raised to that, which understates the entropy of what is loosely bound. They leave out the layer's own vibrations and the entropy of its arrangements. The products apart have no energy here, so no rise to them is counted.", "°C": [200, 300, 400], "forward": {"rev-vdW-DF2_zero_point_change_to_the_top_eV": -0.01, "rev-vdW-DF2_prefactor_over_the_top_at_300_°C_per_s": "5.0e+12", "log10_rate_constant_per_s": {"rev-vdW-DF2": [12.7, 12.8, 12.8], "r²SCAN+rVV10": [12.7, 12.8, 12.8], "optB88-vdW": [12.8, 12.8, 12.8], "RPBE": [12.8, 12.8, 12.8], "range": [0.1, 0.0, 0.0], "range_without_RPBE": [0.1, 0.0, 0.0]}}, "from_the_gas": {"about": "Of an ideal gas that is trapped at every collision, and then either leaves or takes this step, on 15 sites a nm². It assumes a free way to where the path begins, which may be a ready hole in the layer, so the real chance may be orders of magnitude lower.", "collisions_per_site_and_s_at_10_Pa": [5400.0, 4900.0, 4500.0], "log10_chance_per_collision_if_the_way_in_is_free": {"rev-vdW-DF2": [0.0, 0.0, 0.0], "r²SCAN+rVV10": [0.0, 0.0, 0.0], "optB88-vdW": [0.0, 0.0, 0.0], "RPBE": [-13.4, -12.1, -11.1], "range": [13.4, 12.1, 11.1], "range_without_RPBE": [0.0, 0.0, 0.0]}}}, "in_rev-vdW-DF2": {"apart": {"Rh(C2H4)2(Cp)*": "Rh to 5 Rh; C to 1 Rh (×6)"}, "along_the_path": {"before": {"eV_against_the_top_on_the_structures_mesh": 0.0, "parting_Rh1–C11_Å": 2.24, "bonded": "Rh to 5 Rh; C to 1 Rh (×6)"}, "top": {"eV_against_the_top_on_the_structures_mesh": 0.0, "parting_Rh1–C11_Å": 2.31, "bonded": "Rh to 5 Rh; C to 1 Rh (×6)"}, "after": {"eV_against_the_top_on_the_structures_mesh": -0.94, "parting_Rh1–C11_Å": 3.45, "bonded": "Rh to 5 Rh; C to 1 Rh (×7)"}}, "at_the_top": {"bonds_to_the_slab_Å": {"Rh1–Rh(s)": [2.63, 2.66, 2.7, 2.79, 2.82], "C2–Rh(s)": [2.49], "C8–Rh(s)": [2.11], "C16–Rh(s)": [2.13], "C18–Rh(s)": [2.15], "C20–Rh(s)": [2.21], "C22–Rh(s)": [2.2]}, "own_bonds_Å": {"Rh1–C2": 2.21, "Rh1–C5": 2.15, "C2–C5": 1.42, "Rh1–C11": 2.31, "C8–C11": 1.45, "Rh1–C14": 2.3, "C14–C16": 1.49, "C16–C18": 1.49, "C18–C20": 1.46, "C14–C22": 1.49, "C20–C22": 1.44}, "bader_charge_e": -0.13, "bader_charges_e": {"Rh1": 0.27, "C2": -0.16, "C5": -0.09, "C8": -0.11, "C11": -0.11, "C14": -0.1, "C16": -0.09, "C18": -0.09, "C20": -0.1, "C22": -0.07}, "work_function_eV": {"the_layer_alone": 5.7, "with_it": 4.68}, "wavenumbers_cm-1": "84i 73 82 104 112 119 137 140 162 163 219 259 290 309 329 349 377 409 455 492 569 604 658 718 729 734 777 794 809 815 850 876 902 907 917 920 927 946 950 965 985 1016 1039 1108 1171 1173 1181 1197 1226 1242 1321 1325 1371 1396 1433 1445 2713 2951 2959 2984 2988 3030 3037 3049 3050 3071 3084 3086 3100", "to_the_nearest_spectators_Å": ["H17–H(l) 2.18", "H9–H(l) 2.53", "C22–H(l) 2.53"], "structure_Å": "Rh1 0.00 0.00 0.89; C2 -0.43 -1.83 2.04; H3 -0.46 -2.81 1.50; H4 -1.24 -1.70 2.76; C5 0.86 -1.32 2.35; H6 1.02 -0.81 3.31; H7 1.75 -1.80 1.93; C8 -2.86 0.78 2.10; H9 -3.51 1.66 2.22; H10 -3.33 -0.15 2.42; C11 -1.46 0.96 2.41; H12 -1.05 0.33 3.21; H13 -1.13 2.00 2.47; C14 1.40 1.57 1.83; H15 0.91 1.31 2.78; C16 1.20 2.99 1.44; H17 0.23 3.46 1.62; C18 2.43 3.76 1.80; H19 2.33 4.66 2.41; C20 3.46 2.76 2.08; H21 4.39 2.98 2.60; C22 2.88 1.44 1.97; H23 3.32 0.57 2.45; Rh(s) 0.22 -1.49 -1.46; Rh(s) -0.31 1.13 -1.47; Rh(s) 2.08 0.21 -0.75; Rh(s) -1.88 -1.92 0.02; Rh(s) -2.46 0.69 0.04; Rh(s) 1.51 2.87 -0.67; Rh(s) 3.36 4.59 0.04; Rh(s) 3.91 1.91 0.08; H(l) -1.33 3.15 0.14; H(l) -4.79 2.97 0.47; H(l) 5.01 0.76 0.79"}}, "notes": ["On the clean face's lowest proposed path DFT found no saddle, as it only falls towards the products, so there is no top to compare.", "Past the top further bonds part, to give Rh(C2H4)* + (Cp)* + C2H4*, so the path doesn't end at the equation's products.", "In RPBE the reactant lies above the free molecule at this structure, so barriers and rates from that state mean little there."], "doubts": ["Some of these results are doubtful; see the notes after them."], "notes_on_the_results": {"doubts": ["Rh(C2H4)2(Cp)* has a ring that lies on the surface, and holds its Rh by only one carbon, so it's well on the way to splitting.", "In rev-vdW-DF2 2 of 7 starts of Rh(C2H4)2(Cp)* didn't stay as they were. The lowest of those became Rh(C2H4)2* + (Cp)*, 0.72 eV below the given state, which may be short-lived.", "Rh(C2H4)2(Cp)* on the clean face has a ring that lies on the slab, and holds its Rh by only one carbon, so it's well on the way to splitting.", "In rev-vdW-DF2 3 of 4 starts of Rh(C2H4)2(Cp)* on the clean face didn't stay as they were. The lowest of those became Rh(C2H4)* + (Cp)* + C2H4*, 1.59 eV below the given state, which may be short-lived."]}, "run_times": ["a search for a fragment's layers with the learned potential PET-MAD (162 atoms): 3,652 s on 16 vCPUs (AMD EPYC).", "anneals by molecular dynamics, and relaxations with a learned potential, and not DFT (140 atoms): 106 s on one shared H100.", "relaxations with a learned potential, and not DFT (140 atoms): 1 s on one shared H100.", "rev-vdW-DF2 relaxation of a slab in our DFT code, 4 runs (140 atoms): 114 to 231 s each on 16 vCPUs (AMD EPYC).", "rev-vdW-DF2 single point on a slab in our DFT code, with a search for lower electronic states, 4 runs (140 to 163 atoms): 67 to 1,032 s each on 16 vCPUs (AMD EPYC, Intel Xeon).", "a search for a fragment's poses with the learned potential PET-MAD (143 atoms): 2,230 s on 16 vCPUs (AMD EPYC).", "a search for a step's saddles with the learned potential PET-MAD, 2 runs (143 to 163 atoms): 1,443 to 3,171 s each on 16 vCPUs (AMD EPYC, Intel Xeon).", "a search for a fragment's poses among spectators with the learned potential PET-MAD (163 atoms): 2,086 s on 16 vCPUs (Intel Xeon).", "rev-vdW-DF2 search for a saddle and its ends in our DFT code, with the learned potential PET-MAD choosing the steps (163 atoms): 4,034 s on 16 vCPUs (AMD EPYC).", "r²SCAN+rVV10 single point on a slab in our DFT code, with a search for lower electronic states, 2 runs (140 to 163 atoms): 243 to 253 s each on 16 vCPUs (AMD EPYC).", "optB88-vdW single point on a slab in our DFT code, with a search for lower electronic states, 2 runs (140 to 163 atoms): 107 to 122 s each on 16 vCPUs (AMD EPYC, Intel Xeon).", "RPBE single point on a slab in our DFT code, with a search for lower electronic states, 2 runs (140 to 163 atoms): 112 to 163 s each on 16 vCPUs (AMD EPYC, Intel Xeon).", "rev-vdW-DF2 force constants of an adsorbate by finite differences in our DFT code, 4 runs (163 atoms): 1,564 to 2,906 s each on 16 vCPUs (AMD EPYC, Intel Xeon)."]}